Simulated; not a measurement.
{"formula": "Sr6N3HCl2", "space_group": "P-3m1", "property": "band gap", "method": {"name": "HSE06, without phonons or spin–orbit coupling, but for the values that name the coupling", "program": "dft", "known_error": "In our tests on 150 semiconductors to which it gave 1 to 4 eV, HSE06 missed the measured gap by 0.3 eV on average, and was up to about 1 eV too narrow in ionic ones."}, "structure": {"cell": {"a": 3.863, "c": 20.376}, "sites": [["Sr", "2c", 0, 0, 0.2806], ["Sr", "2d", "1/3", "2/3", 0.0661], ["Sr", "2d", "1/3", "2/3", 0.5873], ["N", "1a", 0, 0, 0], ["N", "2d", "1/3", "2/3", 0.3464], ["H", "1b", 0, 0, 0.5], ["Cl", "2d", "1/3", "2/3", 0.8267]], "relaxed_in": "r²SCAN", "starting_structure": "a calculated one, made by putting other elements into a structure from the Materials Project or the Crystallography Open Database and relaxing it with the learned potential PET-OMat"}, "values": {"band_gap_eV": 2.89, "gap_type": "direct", "valence_top_at": "L", "conduction_bottom_at": "L", "least_direct_gap_eV": 2.89, "band_gap_with_spin_orbit_eV": 2.88}, "ground_state": {"method": "r²SCAN", "program": "dft", "energy_above_hull_meV_per_atom": 1, "band_gap_eV": 2.23, "magnetic_order": "none"}, "notes_on_the_results": {"notes": ["The gap with spin–orbit coupling is HSE06's, less the 0.01 eV that the coupling takes from the gap in r²SCAN on this structure."]}, "run_times": {"this_property": ["HSE06 single point with band energies (12 atoms, 36 k-points, bands at 3 k-points): 15 s on 16 vCPUs (AMD EPYC).", "r²SCAN+SOC single point with band energies (12 atoms, 36 k-points, with a search for the band edges over many further k-points): 11 s on 16 vCPUs (Intel Xeon).", "Together these used 6.9 vCPU-minutes.", "Of these, the runs added for a study of the band edges with spin–orbit coupling (methods run: r²SCAN+SOC) used 2.9 vCPU-minutes.", "A calculation may also rest on runs that weren't added for it."]}}